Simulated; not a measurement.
{"material": "amorphous AlHoO₃ on monolayer MoSe₂", "family": "amorphous insulators on monolayer channels", "design": {"channel": "MoSe2", "host": "Al", "guest": "Ho", "share": 0.5, "nitrogen": 0}, "what": "one periodic stack of amorphous AlHoO₃ and monolayer MoSe₂, with two interfaces", "formula": "Al26Ho26Mo12H8O82Se24", "method": "A stack is periodic, with one perfect trigonal prismatic sheet of 12 formula units between the two faces of a film of the insulator. The film was melted and quenched alone by the learned potential PET-MAD, with every mass set to 25 u, and four hydrogens on each face, which extra anions balance (two H₂O in an oxide). Restraints kept it within 21 Å, the anions apart, and each hydrogen on an anion near its face. That potential, with D3's dispersion, laid the sheet on the film and set the stack's height. Then r²SCAN+rVV10 relaxed its atoms for up to about eight steps at Γ, and r²SCAN at one other k-point lined up the sheet and the film's middle by the potentials at their atoms. The insulator's edges are medians over 6 cells of the glass alone, which PET-MAD quenched and r²SCAN relaxed. They are from PBE0 with 1/ε∞ of exact exchange, in one snapshot of PET-MAD's zero-point and 300 K vibrations. The sheet is cut from the 2H crystal, as r²SCAN+rVV10 relaxes that. Its edges are the free sheet's in HSE06, each moved as spin–orbit coupling moves r²SCAN's. The code is our DFT code, but for the crystal, the spin–orbit shifts and the glass's ε∞, which are VASP's.", "check_against_measurements": {"summary": "This method failed its check, against 20 barriers for holes by photoemission on MoS₂ and WS₂ of one or more layers. A change of insulator was 1.31 eV off (root mean square), where 0.5 was allowed and predicting no change gives 1.28. The values were 1.0 eV off, and the worst, one each of TiO₂ and ZnO, 2.5 eV. Three changes of channel on silica were 0.95 eV off, against 0.57. Six conduction edges by internal photoemission were from 0.4 eV too low to 1.4 eV too high. These figures are from before hydrogen was tethered to the anions in the melt. The channel's gap, which the barrier for electrons subtracts, is unchecked, as are the density, the permittivity and the bonds.", "properties": {}}, "known_limit": "Where our DFT code holds a lanthanide's 4f shell in the core, it uses pslibrary's PAW files with an added f projector. That projector was set by agreement with VASP, so a repeat in VASP isn't wholly independent.", "caveats": ["The barriers rest on the dipoles of the film's faces, which the potential and the assumed amount of hydrogen set, and the standard errors leave that out. The potential feels no long-range field, and nothing keeps a film unpolarised. So a stack's barriers are for the film's middle, between faces whose own can differ by 2 eV. An insulator that is grown on a sheet may meet it quite differently, and its screening of the sheet's gap isn't included.", "A stack has a gap if r²SCAN gives it over 0.3 eV at its one k-point. The others are averaged in, and the mean is unsound if they are the majority.", "The learned potential treated Ho as Y. DFT has Ho with its 4f shell in the core, so the edges leave out any 4f levels.", "By our own rule, a cell is partly crystallised if its cations' strongest Bragg peak is over half a perfect crystal's. Glassy ones have 0.15 to 0.4 of it, and some lie between.", "The hybrid's gaps of these glasses can miss those of real films by about 2 eV either way. Silica's is 9.9 eV against a measured 8.9 (Afanas'ev and Stesmans, 2000).", "The quick quench leaves defects in some films, such as molecules of water, or silicon with under four anions."], "this_stack": {"electron_barrier_ev": 2.114, "hole_barrier_ev": 2.457, "r2scan_gap_at_one_k_point_ev": 1.987}, "mean_of_all_stacks": {"electron_barrier_ev": 2.494, "hole_barrier_ev": 2.077, "percent_with_a_gap": 100.0}, "partly_crystallised": false, "strongest_bragg_peak_of_the_cations": 0.251, "closest_pair_across_without_hydrogen": {"atoms": "Se–O", "angstrom": 2.98}, "hydrogens_on_no_anion": 0, "oxygens_with_two_or_more_hydrogens": 0, "quench_ps": 14.4, "structure_from_learned_potential": {"lattice_angstrom": [[11.46, 0.0, 0.0], [-5.73, 9.924, 0.0], [0.0, 0.0, 26.226]], "sites_fractional": [["Mo", 0.1867, 0.6586, 0.0609], ["Se", 0.853, 0.329, 0.9979], ["Se", 0.8547, 0.3219, 0.1217], ["Mo", 0.3527, 0.9922, 0.0599], ["Se", 0.0188, 0.6566, 0.9989], ["Se", 0.0206, 0.6594, 0.1247], ["Mo", 0.1876, 0.1587, 0.0601], ["Se", 0.8544, 0.8246, 0.9972], ["Se", 0.8528, 0.8271, 0.1233], ["Mo", 0.3535, 0.4928, 0.0597], ["Se", 0.0209, 0.1582, 0.9968], ["Se", 0.0193, 0.1582, 0.1225], ["Mo", 0.5197, 0.826, 0.0597], ["Se", 0.1867, 0.4934, 0.9967], ["Se", 0.1865, 0.4909, 0.1232], ["Mo", 0.5189, 0.3257, 0.0603], ["Se", 0.1855, 0.9907, 0.997], ["Se", 0.1871, 0.9929, 0.1234], ["Mo", 0.6858, 0.6602, 0.0603], ["Se", 0.3536, 0.3256, 0.9968], ["Se", 0.3524, 0.3262, 0.123], ["Mo", 0.8523, 0.9917, 0.0594], ["Se", 0.5202, 0.6594, 0.9966], ["Se", 0.519, 0.6598, 0.123], ["Mo", 0.6859, 0.158, 0.0593], ["Se", 0.3515, 0.8248, 0.9969], ["Se", 0.3542, 0.827, 0.1232], ["Mo", 0.853, 0.4925, 0.0619], ["Se", 0.5194, 0.1599, 0.9967], ["Se", 0.5204, 0.1587, 0.1225], ["Mo", 0.0203, 0.8252, 0.0607], ["Se", 0.6876, 0.493, 0.9978], ["Se", 0.6837, 0.4931, 0.124], ["Mo", 0.0212, 0.3257, 0.0593], ["Se", 0.6859, 0.9921, 0.9961], ["Se", 0.6863, 0.9922, 0.1226], ["O", 0.9241, 0.4922, 0.5375], ["O", 0.8109, 0.6265, 0.2756], ["Al", 0.377, 0.419, 0.6544], ["Al", 0.6472, 0.8277, 0.8207], ["O", 0.5433, 0.5425, 0.6726], ["O", 0.7847, 0.6249, 0.5656], ["O", 0.2452, 0.6521, 0.412], ["O", 0.5443, 0.0509, 0.5785], ["O", 0.3769, 0.2673, 0.6609], ["Al", 0.3266, 0.4595, 0.3255], ["O", 0.7099, 0.7856, 0.8762], ["O", 0.2231, 0.7554, 0.8344], ["O", 0.4408, 0.2416, 0.237], ["Ho", 0.2101, 0.2991, 0.771], ["Ho", 0.1116, 0.7457, 0.4238], ["O", 0.0833, 0.5569, 0.6518], ["O", 0.4771, 0.7722, 0.8231], ["Al", 0.7948, 0.0169, 0.5933], ["O", 0.9478, 0.9076, 0.8073], ["O", 0.7548, 0.0084, 0.8147], ["O", 0.636, 0.3187, 0.3119], ["O", 0.1791, 0.809, 0.7356], ["O", 0.291, 0.9151, 0.4566], ["O", 0.3015, 0.0144, 0.3531], ["O", 0.8553, 0.2082, 0.9008], ["Al", 0.1368, 0.9853, 0.3576], ["O", 0.9965, 0.2072, 0.8098], ["O", 0.7962, 0.8335, 0.345], ["O", 0.3386, 0.1611, 0.5616], ["Ho", 0.1234, 0.0526, 0.5828], ["O", 0.4374, 0.8237, 0.7158], ["Ho", 0.1052, 0.4688, 0.3661], ["Al", 0.5427, 0.4093, 0.8097], ["O", 0.81, 0.2574, 0.467], ["O", 0.1549, 0.3611, 0.3049], ["O", 0.0944, 0.0222, 0.4186], ["O", 0.9719, 0.5068, 0.4225], ["Ho", 0.6993, 0.9517, 0.3366], ["Ho", 0.762, 0.235, 0.2834], ["O", 0.7197, 0.1707, 0.3714], ["O", 0.5016, 0.0121, 0.8764], ["Ho", 0.8916, 0.3727, 0.6126], ["O", 0.9398, 0.5833, 0.7985], ["Ho", 0.0314, 0.9053, 0.7321], ["O", 0.8199, 0.8464, 0.5048], ["Al", 0.5413, 0.1441, 0.8268], ["Al", 0.8352, 0.7057, 0.3328], ["Al", 0.3943, 0.8603, 0.8356], ["O", 0.2917, 0.8078, 0.6073], ["O", 0.9225, 0.4413, 0.3215], ["O", 0.7781, 0.9906, 0.4239], ["Ho", 0.5879, 0.6301, 0.5843], ["O", 0.9558, 0.069, 0.6198], ["Ho", 0.4082, 0.224, 0.3208], ["O", 0.4141, 0.054, 0.6875], ["Ho", 0.7431, 0.3921, 0.3911], ["Ho", 0.5348, 0.2262, 0.615], ["Al", 0.4001, 0.7221, 0.3765], ["Ho", 0.2551, 0.5911, 0.5939], ["O", 0.5695, 0.016, 0.4832], ["O", 0.6998, 0.2937, 0.5559], ["O", 0.4398, 0.9962, 0.7898], ["Ho", 0.4602, 0.6483, 0.7383], ["Ho", 0.0968, 0.7635, 0.6402], ["O", 0.0784, 0.3746, 0.5876], ["Ho", 0.625, 0.8409, 0.486], ["Al", 0.1198, 0.6632, 0.7833], ["O", 0.939, 0.042, 0.7257], ["O", 0.9626, 0.7439, 0.4696], ["O", 0.0169, 0.7646, 0.9008], ["Al", 0.95, 0.4259, 0.4813], ["Ho", 0.8879, 0.8632, 0.425], ["O", 0.3344, 0.6156, 0.3242], ["O", 0.2194, 0.1261, 0.7477], ["Ho", 0.726, 0.5409, 0.6933], ["Al", 0.7299, 0.4597, 0.5366], ["O", 0.507, 0.2708, 0.4011], ["Al", 0.9065, 0.1239, 0.6772], ["O", 0.8371, 0.1547, 0.5506], ["O", 0.0003, 0.2365, 0.3897], ["O", 0.4929, 0.8941, 0.367], ["O", 0.7401, 0.0544, 0.652], ["O", 0.4749, 0.2463, 0.8323], ["Al", 0.6838, 0.1514, 0.5242], ["O", 0.8791, 0.1252, 0.2986], ["Al", 0.9044, 0.7603, 0.5288], ["O", 0.6596, 0.7398, 0.7683], ["Al", 0.1088, 0.4572, 0.6987], ["Ho", 0.3638, 0.9106, 0.5312], ["O", 0.0846, 0.3842, 0.4852], ["Ho", 0.8592, 0.7175, 0.8522], ["O", 0.9685, 0.2959, 0.6884], ["Al", 0.024, 0.2625, 0.5381], ["O", 0.6597, 0.419, 0.76], ["O", 0.7278, 0.3833, 0.6516], ["Ho", 0.513, 0.8924, 0.6384], ["O", 0.5606, 0.4098, 0.5667], ["O", 0.7635, 0.3691, 0.2218], ["Ho", 0.552, 0.4891, 0.4337], ["Al", 0.8302, 0.1632, 0.4165], ["O", 0.0502, 0.8444, 0.5682], ["O", 0.4554, 0.4331, 0.3064], ["Al", 0.7787, 0.436, 0.8075], ["O", 0.3514, 0.4344, 0.5881], ["Ho", 0.3287, 0.5538, 0.4703], ["O", 0.1575, 0.9851, 0.6598], ["O", 0.3544, 0.3608, 0.4839], ["O", 0.7409, 0.5877, 0.3823], ["O", 0.6558, 0.8641, 0.5753], ["O", 0.1511, 0.538, 0.7576], ["Al", 0.2994, 0.1149, 0.6925], ["Al", 0.8372, 0.184, 0.8363], ["Al", 0.0414, 0.1946, 0.3222], ["O", 0.5382, 0.6182, 0.5049], ["O", 0.442, 0.6762, 0.6341], ["O", 0.1444, 0.1211, 0.3237], ["Al", 0.3627, 0.9186, 0.7319], ["O", 0.7322, 0.2559, 0.8188], ["O", 0.0141, 0.8061, 0.3585], ["O", 0.2886, 0.4198, 0.3941], ["O", 0.5039, 0.6907, 0.4186], ["Ho", 0.1639, 0.2271, 0.4416], ["Al", 0.392, 0.3323, 0.5459], ["Ho", 0.6357, 0.4526, 0.2529], ["O", 0.2557, 0.4283, 0.6962], ["O", 0.6942, 0.4493, 0.4712], ["O", 0.9186, 0.7247, 0.6868], ["Al", 0.9112, 0.0333, 0.7912], ["O", 0.4164, 0.4459, 0.7889], ["O", 0.6164, 0.0182, 0.2695], ["O", 0.3509, 0.7112, 0.5222], ["O", 0.6975, 0.5016, 0.8483], ["Ho", 0.4657, 0.0457, 0.4086], ["O", 0.0837, 0.1579, 0.5194], ["H", 0.916, 0.5066, 0.2997], ["H", 0.5196, 0.9734, 0.2689], ["H", 0.426, 0.1786, 0.2102], ["H", 0.8381, 0.4268, 0.2002], ["H", 0.6616, 0.7689, 0.9079], ["H", 0.5248, 0.0236, 0.912], ["H", 0.097, 0.766, 0.888], ["H", 0.9284, 0.2036, 0.9165]]}, "structure_after_r2scan": {"lattice_angstrom": [[11.46, 0.0, 0.0], [-5.73, 9.924, 0.0], [0.0, 0.0, 26.226]], "sites_fractional": [["Mo", 0.2693, 0.7087, 0.0648], ["Se", 0.9368, 0.3774, 0.0012], ["Se", 0.9367, 0.3758, 0.1272], ["Mo", 0.4349, 0.042, 0.0632], ["Se", 0.1038, 0.7088, 0.0011], ["Se", 0.1027, 0.7097, 0.1279], ["Mo", 0.2696, 0.2094, 0.0641], ["Se", 0.9358, 0.8769, 0.0006], ["Se", 0.9361, 0.8757, 0.1277], ["Mo", 0.4358, 0.5424, 0.0643], ["Se", 0.102, 0.2091, 0.001], ["Se", 0.1033, 0.2093, 0.1278], ["Mo", 0.6027, 0.8765, 0.0647], ["Se", 0.2693, 0.5425, 0.0009], ["Se", 0.2697, 0.5423, 0.1281], ["Mo", 0.6022, 0.3756, 0.0637], ["Se", 0.2679, 0.0423, 0.0001], ["Se", 0.2689, 0.0419, 0.1269], ["Mo", 0.7697, 0.7102, 0.064], ["Se", 0.4357, 0.3761, 0.0006], ["Se", 0.4368, 0.3764, 0.1277], ["Mo", 0.9355, 0.0424, 0.0647], ["Se", 0.6021, 0.7097, 0.0013], ["Se", 0.6029, 0.7095, 0.1278], ["Mo", 0.7691, 0.209, 0.064], ["Se", 0.4357, 0.8743, 0.0009], ["Se", 0.4358, 0.8771, 0.1277], ["Mo", 0.9364, 0.5435, 0.0643], ["Se", 0.6033, 0.2093, 0.9999], ["Se", 0.6004, 0.2071, 0.1264], ["Mo", 0.102, 0.8753, 0.0638], ["Se", 0.7699, 0.5434, 0.0006], ["Se", 0.7677, 0.5432, 0.1271], ["Mo", 0.1035, 0.3765, 0.0644], ["Se", 0.7688, 0.0417, 0.0012], ["Se", 0.7693, 0.0434, 0.1282], ["O", 0.9018, 0.479, 0.5373], ["O", 0.7871, 0.6092, 0.2771], ["Al", 0.356, 0.407, 0.6522], ["Al", 0.6294, 0.8196, 0.8164], ["O", 0.523, 0.5304, 0.6699], ["O", 0.7604, 0.6112, 0.5657], ["O", 0.2218, 0.6363, 0.4136], ["O", 0.5227, 0.0378, 0.5771], ["O", 0.3569, 0.2563, 0.6579], ["Al", 0.3022, 0.4435, 0.3254], ["O", 0.6924, 0.7702, 0.8705], ["O", 0.2059, 0.7493, 0.8304], ["O", 0.424, 0.2189, 0.2399], ["Ho", 0.1943, 0.2928, 0.768], ["Ho", 0.0873, 0.7311, 0.4236], ["O", 0.061, 0.5445, 0.6492], ["O", 0.4613, 0.7679, 0.8227], ["Al", 0.7736, 0.0006, 0.5909], ["O", 0.9319, 0.8978, 0.8053], ["O", 0.7409, 0.0012, 0.8136], ["O", 0.6147, 0.305, 0.3142], ["O", 0.1593, 0.8001, 0.7318], ["O", 0.2691, 0.8972, 0.4562], ["O", 0.2796, 0.0025, 0.3543], ["O", 0.8401, 0.2143, 0.8967], ["Al", 0.1147, 0.9726, 0.3584], ["O", 0.9815, 0.1997, 0.8066], ["O", 0.7703, 0.8158, 0.3471], ["O", 0.3167, 0.148, 0.5608], ["Ho", 0.1021, 0.0376, 0.581], ["O", 0.4171, 0.8139, 0.7132], ["Ho", 0.0836, 0.4534, 0.3679], ["Al", 0.5256, 0.4042, 0.8044], ["O", 0.7877, 0.2455, 0.4663], ["O", 0.1295, 0.3464, 0.3057], ["O", 0.0718, 0.0096, 0.4193], ["O", 0.9503, 0.4963, 0.4228], ["Ho", 0.6742, 0.9349, 0.3388], ["Ho", 0.7368, 0.2164, 0.2863], ["O", 0.6935, 0.1535, 0.3725], ["O", 0.4821, 0.0093, 0.8734], ["Ho", 0.871, 0.3593, 0.6106], ["O", 0.9217, 0.5788, 0.7962], ["Ho", 0.0108, 0.8946, 0.7292], ["O", 0.7984, 0.8347, 0.505], ["Al", 0.523, 0.1378, 0.8227], ["Al", 0.8102, 0.6889, 0.3342], ["Al", 0.3775, 0.855, 0.8331], ["O", 0.2713, 0.7935, 0.6054], ["O", 0.8981, 0.4192, 0.324], ["O", 0.7551, 0.9757, 0.4241], ["Ho", 0.5643, 0.616, 0.5822], ["O", 0.9352, 0.055, 0.6176], ["Ho", 0.3881, 0.2114, 0.323], ["O", 0.3926, 0.0433, 0.6843], ["Ho", 0.7208, 0.3757, 0.3928], ["Ho", 0.5128, 0.2126, 0.6131], ["Al", 0.3751, 0.7078, 0.3772], ["Ho", 0.2359, 0.5802, 0.5933], ["O", 0.5481, 0.0009, 0.4824], ["O", 0.6774, 0.2792, 0.5549], ["O", 0.4221, 0.9887, 0.7864], ["Ho", 0.4442, 0.6395, 0.7313], ["Ho", 0.078, 0.7529, 0.6392], ["O", 0.0598, 0.3645, 0.5858], ["Ho", 0.6015, 0.8249, 0.4851], ["Al", 0.1011, 0.6552, 0.7801], ["O", 0.9174, 0.028, 0.7234], ["O", 0.9397, 0.7312, 0.4695], ["O", 0.9786, 0.7323, 0.905], ["Al", 0.9289, 0.4136, 0.4809], ["Ho", 0.8673, 0.8516, 0.4255], ["O", 0.3092, 0.5994, 0.3254], ["O", 0.1971, 0.1178, 0.7445], ["Ho", 0.7074, 0.5306, 0.6879], ["Al", 0.7082, 0.4459, 0.5365], ["O", 0.4854, 0.2565, 0.4018], ["Al", 0.8841, 0.1096, 0.675], ["O", 0.8163, 0.141, 0.5492], ["O", 0.9779, 0.2238, 0.3908], ["O", 0.4678, 0.8797, 0.3675], ["O", 0.7177, 0.0372, 0.6498], ["O", 0.4571, 0.2406, 0.8262], ["Al", 0.6621, 0.1372, 0.5235], ["O", 0.8526, 0.1078, 0.3018], ["Al", 0.8811, 0.7465, 0.5289], ["O", 0.6396, 0.7373, 0.7619], ["Al", 0.085, 0.4436, 0.6962], ["Ho", 0.3458, 0.8945, 0.5299], ["O", 0.0639, 0.3719, 0.4838], ["Ho", 0.8435, 0.7065, 0.8486], ["O", 0.9447, 0.2823, 0.6849], ["Al", 0.0048, 0.2503, 0.5371], ["O", 0.6447, 0.4145, 0.7552], ["O", 0.7075, 0.3712, 0.6484], ["Ho", 0.4926, 0.8801, 0.6362], ["O", 0.5385, 0.396, 0.5659], ["O", 0.7452, 0.352, 0.2241], ["Ho", 0.5311, 0.4723, 0.4337], ["Al", 0.8072, 0.1485, 0.4167], ["O", 0.0269, 0.8296, 0.5682], ["O", 0.4307, 0.4159, 0.3057], ["Al", 0.7606, 0.4294, 0.8036], ["O", 0.3333, 0.4266, 0.5858], ["Ho", 0.3101, 0.5393, 0.4701], ["O", 0.1364, 0.9735, 0.6576], ["O", 0.3336, 0.3472, 0.4827], ["O", 0.7153, 0.5674, 0.3822], ["O", 0.6311, 0.8482, 0.5736], ["O", 0.1273, 0.527, 0.7544], ["Al", 0.2779, 0.1047, 0.6899], ["Al", 0.8217, 0.1786, 0.8328], ["Al", 0.0172, 0.1803, 0.3234], ["O", 0.5196, 0.6028, 0.5027], ["O", 0.4205, 0.6634, 0.6348], ["O", 0.1222, 0.1089, 0.3252], ["Al", 0.3433, 0.9092, 0.7291], ["O", 0.7144, 0.249, 0.8144], ["O", 0.9904, 0.7927, 0.3599], ["O", 0.2661, 0.4051, 0.3941], ["O", 0.4805, 0.6785, 0.4189], ["Ho", 0.1426, 0.2151, 0.4411], ["Al", 0.3699, 0.3185, 0.5448], ["Ho", 0.6148, 0.433, 0.2551], ["O", 0.2326, 0.4145, 0.6934], ["O", 0.6736, 0.4355, 0.471], ["O", 0.8999, 0.7133, 0.6851], ["Al", 0.8963, 0.0248, 0.7893], ["O", 0.4001, 0.4415, 0.7833], ["O", 0.5921, 0.002, 0.2721], ["O", 0.3385, 0.6989, 0.5223], ["O", 0.6782, 0.4949, 0.8439], ["Ho", 0.4419, 0.0301, 0.4087], ["O", 0.0658, 0.1469, 0.5184], ["H", 0.8911, 0.4852, 0.3027], ["H", 0.4952, 0.955, 0.2717], ["H", 0.415, 0.1511, 0.2163], ["H", 0.8255, 0.4111, 0.2053], ["H", 0.6341, 0.737, 0.8998], ["H", 0.5111, 0.0197, 0.9083], ["H", 0.0629, 0.7393, 0.8947], ["H", 0.9116, 0.2107, 0.9142]]}, "definitions": "The barrier for holes is the channel's valence edge less the insulator's, and that for electrons is the insulator's conduction edge less the channel's. By our own rule, the glass's valence edge passes over one filled level for every 20 anions, which in oxides usually puts it 0.2 to 0.7 eV under the highest, and with nitrogen can put it further. Its conduction edge passes over up to as many empty levels that are spread over fewer than ten atoms.", "run_times": ["r²SCAN and HSE06 on the channel in our DFT code, 2 runs (3 to 12 atoms): 10 to 58 s each on 16 vCPUs (AMD EPYC).", "melt, quench and vibrations of the glass with PET-MAD, 6 runs (110 atoms): 1,949 to 2,790 s each on 4 vCPUs (AMD EPYC).", "r²SCAN relaxation of the glass in our DFT code, 6 runs (110 atoms): 90 to 721 s each on 16 vCPUs (AMD EPYC, Intel Xeon).", "levels of the glass in our DFT code, once with HSE06 and twice with dielectric-dependent PBE0, 6 runs (110 atoms): 188 to 344 s each on 16 vCPUs (AMD EPYC).", "melt and quench of the film with PET-MAD, 16 runs (142 atoms): 1,710 to 2,737 s each on 4 vCPUs (AMD EPYC).", "relaxation of the sheet on the film with PET-MAD and D3, 16 runs (178 atoms): 414 to 959 s each on 4 vCPUs (AMD EPYC).", "r²SCAN+rVV10 relaxation of the stack in our DFT code, 16 runs (178 atoms): 90 to 227 s each on 16 vCPUs (AMD EPYC, Intel Xeon)."]}